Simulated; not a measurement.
{"formula": "Pu2O3", "space_group": "P-3m1", "property": "altermagnetism and spin splitting", "method": {"name": "r²SCAN+U (U = 1 eV on Pu)", "program": "dft", "known_error": "Its classing of a given order agreed with a second analysis for all 137 antiferromagnets in our tests, so it is as sure as the calculated order and structure."}, "notes": ["The values leave out spin–orbit coupling.", "The remaining notes are on the crystal's structure and ground state.", "A real form can lie above another if it is made at high pressure or temperature. DFT can also misrank two forms, as r²SCAN puts rutile above anatase, and hcp Co above bcc.", "The moments on plutonium are the spins alone, without the orbital moment, which opposes the spin and is usually as large or larger. The real moments on plutonium, and their order, may be quite different, or they may vanish. With five 5f electrons plutonium's real moment is about 1 μB at most, and with six it is zero, so a larger spin here doesn't mean a larger real moment.", "With spin–orbit coupling a gap in r²SCAN+U is usually too narrow, so it needn't be nearer the real one than the gap without.", "r²SCAN+U can choose the wrong magnetic order, or give one to a crystal that really has none."], "caution": "The crystal's structure or ground state is in some doubt; see the notes after the results.", "structure": {"cell": {"a": 3.84, "c": 5.921}, "sites": [["Pu", "2d", "1/3", "2/3", 0.2419], ["O", "1a", 0, 0, 0], ["O", "2d", "1/3", "2/3", 0.6452]], "relaxed_in": "r²SCAN+U (U = 1 eV on Pu)", "starting_structure": "a measured one from the Crystallography Open Database"}, "values": {"is_altermagnet": false, "largest_spin_moment_within_a_sphere_μB": 4.33, "best_other_order_less_best_altermagnet_meV_per_magnetic_atom": -17}, "measured": ["Measured: ordered moment 0.85 μB (β, hexagonal La2O3 type, for Pu)."], "ground_state": {"method": "r²SCAN+U", "program": "dft", "energy_above_hull_meV_per_atom": 45, "magnetic_order": "antiferromagnetic"}, "notes_on_the_results": {"notes": ["In the calculated order, spins are parallel out to 3.62 Å, and opposed in all of the Pu–Pu pairs at 3.78 Å and in none at 3.84 Å. The real crystal's pattern can be another.", "It isn't an altermagnet, since a translation takes one spin's atoms to the other's, which makes the two spins' bands the same at every k-point. Of the orders that were searched, the best altermagnet lies 17 meV per Pu higher. That compares the best order of each sort on the structure and k-points of the search's rougher runs, and so leaves out what each gains by relaxing.", "The remaining notes are on the crystal's structure and ground state.", "The crystal lies 45 meV per atom above another structure of this formula, one from the Materials Project in space group Ia-3.", "An order of the f orbitals shifts atoms by up to 0.04 Å, which is averaged out in the structure that is given."]}}